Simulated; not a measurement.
{"formula": "Cu3Zn2Al2", "space_group": "R-3m", "property": "optical response and colour of a metal", "method": {"name": "r²SCAN", "program": "dft", "known_error": "In our tests on 21 metals, its reflectance near 633 nm missed the measured one by 4 percentage points in the median, but by 19 to 28 in copper, TiN and AuAl₂, and in an earlier test by 38 in VN."}, "notes": ["The spectrum is that of independent particles, without local fields or spin–orbit coupling. The free electrons' damping isn't calculated, but taken as 0.1 eV. The transitions between bands are smeared by 0.1 eV, and their lifetimes, which would smooth peaks and dips, are left out.", "A reflectance is a flat surface's at normal incidence, and the colour is that of its mirror reflection in daylight. They and ε are means over polarisations. The film is free-standing and has that mean ε, and the sunlight is AM1.5G. The sphere is far smaller than the wavelength, and a value for a range is a mean over photon energy. The dip is the lowest clear local minimum from 390 to 750 nm, and its place is only rough.", "r²SCAN puts the filled d bands of Cu too high, so any transitions from them begin too low, in a true metal by some tenths of an eV.", "The lowest plasmon is taken as the first energy at which ε₁ rises through zero with an ε₂ under 2, or under 5 if that zero is sharp. The strongest peak of energy loss can lie far higher. Over 8 eV ε₁ often grazes zero, so the plasmon can be many eV wide, and another zero could have counted. Its energy hasn't been tested against measurement."], "values": {"unscreened_plasma_energy_of_free_electrons_eV": 8.25, "least_unscreened_plasma_energy_over_polarisations_eV": 7.96, "polarisation_of_plasmon_and_onset": "none, as they are those of the mean ε", "lowest_plasmon_eV": 14.26, "interband_onset_eV": null, "reflectance_percent": {"450 nm": 54, "550 nm": 53, "633 nm": 52, "650 nm": 58}, "permittivity_at_633_nm": {"ε1": -4.0, "ε2": 9.4}, "dip_in_reflectance": {"wavelength_nm": 610, "reflectance_percent": 50}, "interband_ε2": {"0.5 eV": 61, "0.75 eV": 30, "1 eV": 15, "1.25 eV": 7.7, "1.5 eV": 5.3, "2 eV": 9.8, "3 eV": 14, "5 eV": 5.0}, "plasmonic_quality_−ε1/ε2_at_633_nm": 0.42, "colour_CIELAB": {"L*": 78, "a*": -1, "b*": -2, "C*": 2}, "sunlight_absorbed_by_an_opaque_piece_percent": 26, "daylight_through_a_10_nm_film_percent": 30, "width_of_hyperbolic_range_eV": 0.0, "absorption_of_a_small_sphere_in_water_um2_per_um3": {"400 to 700 nm": 19, "700 to 1350 nm": 2.4}, "mean_interband_ε2_from_800_to_2500_nm": 21}, "structure": {"cell": {"a": 4.104, "c": 19.898}, "sites": [["Cu", "3a", 0, 0, 0], ["Cu", "6c", 0, 0, 0.2508], ["Zn", "6c", 0, 0, 0.3796], ["Al", "6c", 0, 0, 0.1275]], "relaxed_in": "r²SCAN", "starting_structure": "a calculated one from the Alexandria database"}, "ground_state": {"method": "r²SCAN", "program": "dft", "energy_above_hull_meV_per_atom": 34, "magnetic_order": "none"}, "notes_on_the_results": {"notes": ["The free electrons' plasma energy is 8.25 eV (8.4 across c and 8.0 along c). With the transitions between bands, the lowest plasmon lies at 14.26 eV, where the mean ε₁ rises through zero and ε₂, with the free electrons' part, is 0.80.", "Up to 8 eV, the mean ε₂ of the transitions between bands has a local peak of 16 at 2.4 eV. It is already over 1 at 0.3 eV, the lowest energy that is looked at, so no onset is given. A clear window, in which it stays under 1 just above the plasmon, is looked for only where the plasmon lies under 5 eV.", "Between 0.5 and 5 eV, a small sphere of it in water absorbs with its most prominent peak at 1.92 eV, where its cross-section for each volume is 23 μm² per μm³ and ε is −6.1 + 7.3i for the polarisation that absorbs most. By 5 eV that cross-section has risen further, to 93. The sphere's plasmon needs ε₁ near −3.5 and a small ε₂.", "From 2.07 eV to 2.27 eV, ε₁ is negative for one polarisation and positive for another. But to count as hyperbolic it has to be larger in size than ε₂ in both, and no such range is 0.05 eV wide. Within that stretch it comes nearest at 2.16 eV, where ε is −4.1 + 13i across c and 1.9 + 15i along c.", "The remaining notes are on the crystal's structure and ground state.", "The crystal's relaxation began in space group C2/m with 7 atoms in the primitive cell, and ended within 0.03 Å of the higher symmetry of space group R-3m."]}, "run_times": {"this_property": ["r²SCAN single point with independent-particle optics (7 atoms, 648 k-points, 76 bands, k·p interpolation between the k-points): 2.0 min on 4 vCPUs (AMD EPYC)."]}}